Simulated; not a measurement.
{"formula": "Ba2In2O5", "space_group": "Pmm2", "property": "infrared spectrum", "method": {"name": "r²SCAN, from the harmonic vibrations at Γ and the Born charges", "program": "dft", "known_error": "In our tests of r²SCAN on 200 measured infrared and Raman lines of 41 crystals, half of the frequencies were within 1.6% and nine in ten within 7%, soft ones worst, but no intensity was compared with a measurement."}, "notes": ["By symmetry, the optical modes are 2A2, seen in Raman spectra alone; and 8A1 + 6B1 + 8B2, seen in both Raman and infrared spectra.", "Only a few kinds of bond are examined in naming a mode's motion, so it may also stretch others.", "The lines are at their harmonic, transverse frequencies. Stability away from Γ wasn't calculated. Intensities are areas, averaged over directions and for a mole of the formula as it's written. A relative one has the largest as 100, and is null where symmetry forbids the line. Brackets give the direction of the field that is absorbed. Only the main shares of the kinetic energy are given.", "The remaining notes are on the crystal's structure and ground state.", "The gap of an oxide of Zn, Cd, In or tetravalent Sn in r²SCAN is often half the real one."], "caution": "The crystal's structure or ground state is in some doubt; see the notes after the results.", "structure": {"cell": {"a": 4.12, "b": 8.627, "c": 4.253}, "sites": [["Ba", "2g", 0, 0.2176, 0], ["In", "1c", 0.5, 0, 0.4905], ["In", "1d", 0.5, 0.5, 0.5727], ["O", "1a", 0, 0, 0.5058], ["O", "1b", 0, 0.5, 0.7631], ["O", "1c", 0.5, 0, 0.9905], ["O", "2h", 0.5, 0.2723, 0.4477]], "relaxed_in": "r²SCAN", "starting_structure": "a calculated one from the Alexandria database"}, "values": {"infrared_active_lines": 22, "strongest_line_cm-1": 276, "its_intensity_km_per_mol": 1206, "total_intensity_km_per_mol": 5971, "highest_polar_longitudinal_frequency_cm-1": 713, "lines": [{"frequency_cm-1": 81, "symmetry": "B2 (∥ b)", "relative_intensity": 0, "raman_active": true, "kinetic_energy": "Ba 98%"}, {"frequency_cm-1": 86, "symmetry": "A1 (∥ c)", "relative_intensity": 5, "raman_active": true, "kinetic_energy": "In 60%, Ba 26%"}, {"frequency_cm-1": 92, "symmetry": "A2", "relative_intensity": null, "raman_active": true, "kinetic_energy": "Ba 100%"}, {"frequency_cm-1": 94, "symmetry": "B1 (∥ a)", "relative_intensity": 0, "raman_active": true, "kinetic_energy": "In 73%, Ba 17%"}, {"frequency_cm-1": 116, "symmetry": "B2 (∥ b)", "relative_intensity": 6, "raman_active": true, "kinetic_energy": "In 78%, Ba 19%"}, {"frequency_cm-1": 132, "symmetry": "A1 (∥ c)", "relative_intensity": 15, "raman_active": true, "kinetic_energy": "In 51%, Ba 29%, O 20%"}, {"frequency_cm-1": 141, "symmetry": "B1 (∥ a)", "relative_intensity": 12, "raman_active": true, "kinetic_energy": "In 53%, Ba 35%"}, {"frequency_cm-1": 152, "symmetry": "B2 (∥ b)", "relative_intensity": 8, "raman_active": true, "kinetic_energy": "O 96%"}, {"frequency_cm-1": 157, "symmetry": "A1 (∥ c)", "relative_intensity": 0, "raman_active": true, "kinetic_energy": "Ba 92%"}, {"frequency_cm-1": 162, "symmetry": "B2 (∥ b)", "relative_intensity": 11, "raman_active": true, "kinetic_energy": "In 54%, Ba 29%, O 16%"}, {"frequency_cm-1": 190, "symmetry": "A1 (∥ c)", "relative_intensity": 25, "raman_active": true, "kinetic_energy": "O 79%, In 17%"}, {"frequency_cm-1": 201, "symmetry": "B1 (∥ a)", "relative_intensity": 59, "raman_active": true, "kinetic_energy": "O 85%"}, {"frequency_cm-1": 215, "symmetry": "B2 (∥ b)", "relative_intensity": 0, "raman_active": true, "kinetic_energy": "O 99%"}, {"frequency_cm-1": 217, "symmetry": "A2", "relative_intensity": null, "raman_active": true, "kinetic_energy": "O 100%"}, {"frequency_cm-1": 235, "symmetry": "A1 (∥ c)", "relative_intensity": 43, "raman_active": true, "kinetic_energy": "O 89%"}, {"frequency_cm-1": 240, "symmetry": "A1 (∥ c)", "relative_intensity": 13, "raman_active": true, "kinetic_energy": "O 90%"}, {"frequency_cm-1": 272, "symmetry": "B1 (∥ a)", "relative_intensity": 38, "raman_active": true, "kinetic_energy": "O 91%"}, {"frequency_cm-1": 276, "symmetry": "B2 (∥ b)", "relative_intensity": 100, "raman_active": true, "kinetic_energy": "O 88%"}, {"frequency_cm-1": 366, "symmetry": "B1 (∥ a)", "relative_intensity": 28, "raman_active": true, "kinetic_energy": "O 97%", "motion": "stretches In–O"}, {"frequency_cm-1": 392, "symmetry": "B2 (∥ b)", "relative_intensity": 0, "raman_active": true, "kinetic_energy": "O 98%"}, {"frequency_cm-1": 566, "symmetry": "B2 (∥ b)", "relative_intensity": 55, "raman_active": true, "kinetic_energy": "O 85%", "motion": "stretches In–O"}, {"frequency_cm-1": 571, "symmetry": "A1 (∥ c)", "relative_intensity": 34, "raman_active": true, "kinetic_energy": "O 95%", "motion": "stretches In–O"}, {"frequency_cm-1": 584, "symmetry": "A1 (∥ c)", "relative_intensity": 3, "raman_active": true, "kinetic_energy": "O 97%", "motion": "stretches In–O"}, {"frequency_cm-1": 677, "symmetry": "B1 (∥ a)", "relative_intensity": 39, "raman_active": true, "kinetic_energy": "O 92%", "motion": "stretches In–O"}]}, "ground_state": {"method": "r²SCAN", "program": "dft", "energy_above_hull_meV_per_atom": 60, "magnetic_order": "none"}, "notes_on_the_results": {"notes": ["The Born charges, as means over directions and each element's atoms, are 2.63 for Ba, 3.18 for In and −2.32 for O. A line's dipole needn't follow from the mean Born charges, since their principal values run from 1.71 to 3.62 for In and from −3.01 to −1.64 for O.", "The remaining notes are on the crystal's structure and ground state.", "Another structure of this formula, one from the Materials Project in space group Ima2, lies 59 meV per atom below the crystal."]}, "run_times": {"this_property": ["r²SCAN DFPT Γ-point phonons, permittivity and Born charges with their ground state (9 atoms, 100 k-points, further k-points of its own for the field's response): 29 s on 16 vCPUs (AMD EPYC)."]}}